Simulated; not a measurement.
{"formula": "Zr3NiPt2Ga2Al", "space_group": "Amm2", "property": "electric field gradients and quadrupole couplings", "method": {"name": "r²SCAN", "program": "our DFT code", "known_error": "These runs use's own PAW data, which differ from the ground state's."}, "notes": ["The gradients are for atoms at rest. Vzz is the tensor's principal value of largest size. A coupling is the size of eQVzz/h, for the isotope's tabulated quadrupole moment Q (Stone, IAEA, INDC(NDS)-0833, 2021). A site's number counts its element's sites in the structure's order.", "Spin–orbit coupling is left out, which can move the gradients at and beside Pt. In our tests it moved some heavy elements' by next to nothing, and Bi's in Bi₂Se₃ by over half.", "We haven't compared a gradient at Pt with measurement, so the known error doesn't cover it."], "caution": "Some of these results are doubtful; see the notes after them.", "structure": {"cell": {"a": 3.543, "b": 12.282, "c": 7.027}, "sites": [["Zr", "2a", 0, 0, 0], ["Zr", "4d", 0, 0.1987, 0.4113], ["Ni", "2a", 0, 0, 0.6078], ["Pt", "4e", 0.5, 0.1641, 0.1112], ["Ga", "4e", 0.5, 0.1249, 0.7295], ["Al", "2b", 0.5, 0, 0.3634]], "relaxed_in": "r²SCAN", "starting_structure": "a calculated one from the Open Quantum Materials Database"}, "values": {"sites": {"Zr1": {"Vzz_1e21_V_per_m2": 4.23, "asymmetry": 0.71, "isotope": "91Zr", "quadrupole_coupling_size_MHz": 18.0, "highest_NQR_line_MHz": 4.99}, "Zr2": {"Vzz_1e21_V_per_m2": 4.94, "asymmetry": 0.77, "isotope": "91Zr", "quadrupole_coupling_size_MHz": 21.0, "highest_NQR_line_MHz": 5.78}, "Ni": {"Vzz_1e21_V_per_m2": 2.42, "asymmetry": 0.61, "isotope": "61Ni", "quadrupole_coupling_size_MHz": 9.46, "highest_NQR_line_MHz": 5.02}, "Pt": {"Vzz_1e21_V_per_m2": 31.1, "asymmetry": 0.24, "Vzz_axis": "along a"}, "Ga": {"Vzz_1e21_V_per_m2": -2.49, "asymmetry": 0.09, "isotope": "69Ga", "quadrupole_coupling_size_MHz": 10.3, "highest_NQR_line_MHz": 5.15}, "Al": {"Vzz_1e21_V_per_m2": -0.79, "asymmetry": 0.14, "isotope": "27Al", "quadrupole_coupling_size_MHz": 2.81, "highest_NQR_line_MHz": 0.84}}}, "ground_state": {"method": "r²SCAN", "program": "our DFT code", "energy_above_hull_meV_per_atom": 9, "magnetic_order": "none"}, "notes_on_the_results": {"notes": ["By Löwdin's projections in our DFT code, Pt's d orbitals hold 8.87 electrons, and dxy + dx²−y² − (dxz + dyz)/2 − dz² is −0.01, with z along the axis of Vzz. These counts move charge from anions to cations, so they compare only between sites with like neighbours, and to about 0.03 electron. A positive imbalance makes Vzz more positive, but uneven p orbitals, which aren't counted, often outweigh it.", "The gradient at Pt is what is left of large parts that cancel.", "The gradient at Ni is less sure than the known error says. In our repeats of gradients over 0.3 × 10²¹ V/m² that passed our other checks, our DFT code's and VASP's sizes differed by over a quarter at 17 of 48 sites of Ni, against 4% of the sites of most other elements.", "At Zr1, Zr2, Ni, Ga and Al, a coarser mesh of k-points may change the gradient by up to a quarter, or by 0.04 × 10²¹ V/m² where it is small."]}, "run_times": {"this_property": ["Our DFT code, r²SCAN single point with electric field gradients (9 atoms, 2,688 k-points): 2.5 min on 4 vCPUs (Intel Xeon).", "Our DFT code, r²SCAN single point with electric field gradients on a coarser k-mesh as a check (9 atoms, 1,248 k-points): 1.7 min on 4 vCPUs (Intel Xeon).", "Our DFT code, r²SCAN single point (9 atoms, 576 k-points): 54 s on 4 vCPUs (AMD EPYC).", "Together these used 20 vCPU-minutes."]}}